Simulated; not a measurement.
{"property": "capture of carriers at a defect's level", "host": "monoclinic HfO₂", "formula": "HfO2", "space_group": "P2_1/c", "defect": "C on a site of O next to Zr on a site of Hf", "symbol": "C_O–Zr_Hf", "level": "(+1/0)", "lies_on": "site 1 of O's 2 kinds (4 Hf at a mean 2.20 Å in the crystal)", "method": "Every value is calculated by DFT, and not measured, in our plane-wave PAW DFT code. Each is under its method's name: the screened hybrid HSE06; DD-r²SCAN, which is r²SCAN with a share of 1/ε∞ = 0.22 of unscreened exact exchange; the middle-range hybrid HISS; or plain r²SCAN, whose gap is too narrow. The cell has 144 sites, on r²SCAN's lattice, with one mean-value k-point and smooth cutoffs centred on 510 eV (HSE06 and HISS) and 540 eV (DD-r²SCAN and r²SCAN). Each charge's start came from a search of many sites, shapes and spins in r²SCAN and HSE06, on an earlier build. HSE06 relaxed those starts. To find two states that a downhill path joins, one charge's structure is then given the other charge and relaxed. Each method relaxed both states at those spins, and followed each along the line through the minima, with closed shells kept unpolarised. Lower electronic states were searched for at both minima's structures, and not at the other points. The points take a looser SCF tolerance than the default, which moved a test's energy by under 0.2 meV. Where the carrier leaves its orbital on the defect, the difference of the two curves is extended as a straight line. Levels have Kumagai and Oba's correction (Phys. Rev. B 89, 195205), and count from that method's own band edges. The ions beyond the cell are added, as a second vibration that a point charge displaces, to the relaxation energies, Huang–Rhys factors, light, barriers and cross-sections. Cross-sections follow Alkauskas, Yan and Van de Walle (Phys. Rev. B 90, 075202), on each method's anharmonic curves. All take HSE06's electron–phonon coupling with the bands within 26 meV of the edge, uncorrected for the cell's charge, and a point charge's Sommerfeld factor at HSE06's harmonic mean mass. That analysis is by our own code. There is no spin–orbit coupling, dispersion term, vibrational entropy or narrowing of the gap by vibrations.", "lab_check": {"result": "This kind missed most of the marks that were set before it was compared with measurements. Only its levels passed. The figures are HSE06's, mostly for Si, Ge and GaN, and no gate oxide or silicon nitride was checked.", "levels": "Passed in HSE06 and DD-r²SCAN, and missed in the other two. 55 of 57 were found, and missed by 0.13 eV on average (10% of the gap), and by up to 0.67. DD-r²SCAN's missed by 0.13, HISS's by 0.18 and r²SCAN's by 0.28. Differences within a host missed by 0.14 eV, which is 90% of their mean size, though those over 0.2 eV had the right sign in 93% of pairs. The only three in oxides (Ga₂O₃ and ZnO) were all about 0.4 eV too shallow (34 to 71% of their depth). HSE06's gaps of GaN and AlN are 8% too narrow, and the other hybrids' 5 to 16% too wide. Oxides' gaps may be further off.", "relaxation_energies": "Missed. 20 were too large by 0.17 eV on average (53% of the measured mean), as an offset and not a factor, and the other hybrids' were larger still. In GaN about 0.07 eV of that comes from how the measured ones are defined. Changes within a host were good to 28%, and those over 0.1 eV had the right sign in 96% of pairs. Ten phonon energies were 37% too low, largely as they leave out the ions beyond the cell.", "light": "Missed. All 16 energies were too low, by 0.45 eV on average (17%; DD-r²SCAN's missed by 12% and HISS's by 11%) and by up to 1.3 in ZnO, though changes over 0.2 eV within a host all had the right sign. Ten widths in GaN were within 11% on average, but their order was unreliable.", "cross_sections": "Missed badly. 30 of 44 got a value. The 16 that release under three times their relaxation energy were off by a median factor of 10, and by up to 10⁵. The other 14 were off by a median factor of about 6,000, and by up to 10¹⁰ or more, nearly all too low, as were all 7 at attractive centres.", "barriers": "Missed. The cross-sections' own had a value for only 11, which missed by 0.02 eV on average, or as much as their size. Of the 16 classical barriers on the curves, 8 were under 0.1 eV, and the rest were 0.12 to 2.3 eV. So a high barrier or a small cross-section here doesn't show that the real capture is slow."}, "known_error": "A random sample, of 69 levels of 25 defects, was repeated in HSE06 in a cell about twice as large, at one k-point. In gaps over 2 eV the levels moved by 0.3% of the gap on average, the relaxation energies by 1.5% of their mean and the barriers by 5% of theirs. In narrower gaps those were 1.3%, 7% and 27%, the last mostly in a few cases. Cross-sections typically moved under twofold, but at worst by over 10⁵ (in Ge). By the later, fuller set of those repeats, about one in nine distances between the minima, and one in seven Huang–Rhys factors, moved by 10% or more. Searching 26 crossings in all coordinates changed their barriers by about 20% of their mean, and lowered 5 by over 0.1 eV. In a small cell, VASP's HSE06 repeated 172 sums of the two relaxation energies to 0.3% of their mean in the wider gaps, and to 0.5% in the narrower. In one more it ended in another electronic state, and was 55% higher. A barrier that rests on an extended curve is rough. Searching 61 defects again, with three times the random moves, found a lower state at 7 of their 183 stable charges (4%).", "definitions": "Q is the mass-weighted distance along the straight line from the higher charge's minimum (x = 0) to the lower's (x = 1). A charge's relaxation energy is its energy at the other's structure above its own minimum. Its phonon energy is from the cell's curvature along Q about that minimum, and its Huang–Rhys factor counts the phonons in its relaxation. A barrier on the curves is the least classical energy at which the two states meet, with the carrier at its band's edge. Tunnelling or a crossing off the line can make a real activation energy far lower, and a repulsive centre's field adds to it. Marcus's is (released − λ)²/4λ, for the mean relaxation energy λ, where the two are within twofold. A capture is inverted if it releases more than the final charge's relaxation energy. Light's energies are vertical ones, between the level and that band's edge. They're given where they lie in the gap and both charges keep the carrier on the defect, and don't show that it glows. A width is at half height, for a Gaussian. It takes one vibration along the line for all those in the cell, and so is narrower than they would give wherever soft and stiff ones both take part. A cross-section is for direct capture by many phonons alone, into one final structure, and is the coefficient over √(3kT/m), with the density-of-states mass. It leaves out capture through excited or hydrogen-like states, other vibrations, Auger capture and light, so a real one can be far larger. The carrier is taken to be in its band, though many oxides trap holes by themselves. A host's atom between the sites, with an empty site beside it, has sometimes just swung aside by about 1 Å, with its bonds whole. A small v is a vacancy.", "notes_with_values_in_HSE06_unless_they_name_another_method": ["In this host HSE06 traps a hole with no defect, about 0.11 eV from its band's edge. So a defect binds one only by as much as its level is deeper than that.", "Some of these results are doubtful; see the notes after them."], "band_gap_eV": {"HSE06": 5.72, "DD-r²SCAN": 6.58, "HISS": 6.58, "r²SCAN": 4.59}, "level_above_valence_band_eV": {"HSE06": 2.83, "DD-r²SCAN": 3.34, "HISS": 3.47, "r²SCAN": 2.08}, "distance_between_the_minima_u½Å": {"HSE06": 2.84, "DD-r²SCAN": 2.85, "HISS": 2.81, "r²SCAN": 2.84}, "longest_move_of_an_atom_Å": {"HSE06": 0.21, "DD-r²SCAN": 0.2, "HISS": 0.17, "r²SCAN": 0.21}, "part_of_each_relaxation_energy_from_ions_beyond_the_cell_eV": 0.28, "states": [{"charge": 1, "net_spin_μB": 1, "structure_in_HSE06": "One C lies 0.52 Å from a 4-fold site of O, with 1 O at 1.41 Å, 1 Zr at 2.15 Å and 3 Hf at 2.21 to 2.44 Å. One Zr lies 0.30 Å from a 7-fold site of Hf, with 6 O at 2.02 to 2.36 Å and 1 C at 2.15 Å. Those two atoms are 2.15 Å apart. Of the host's other atoms, these have drawn apart: Hf–O from 2.05 to 2.76 Å.", "relaxation_energy_eV": {"HSE06": 1.21, "DD-r²SCAN": 1.24, "HISS": 1.28, "r²SCAN": 1.14}, "phonon_energy_meV": {"HSE06": 31, "DD-r²SCAN": 32, "HISS": 33, "r²SCAN": 30}, "Huang_Rhys_factor": {"HSE06": 33.0, "DD-r²SCAN": 33.0, "HISS": 33.0, "r²SCAN": 31.0}}, {"charge": 0, "net_spin_μB": 0, "structure_in_HSE06": "One C lies 0.37 Å from a 4-fold site of O, with 1 O at 1.56 Å, 1 Zr at 2.11 Å and 3 Hf at 2.21 to 2.28 Å. One Zr lies on a 7-fold site of Hf, with 6 O at 2.04 to 2.38 Å and 1 C at 2.11 Å. Those two atoms are 2.11 Å apart. Of the host's other atoms, these have drawn together: Hf–O from 3.57 to 2.84 Å. Of the host's other atoms, these have drawn apart: Hf–O from 2.05 to 2.73 Å.", "relaxation_energy_eV": {"HSE06": 1.19, "DD-r²SCAN": 1.22, "HISS": 1.26, "r²SCAN": 1.13}, "phonon_energy_meV": {"HSE06": 31, "DD-r²SCAN": 31, "HISS": 32, "r²SCAN": 30}, "Huang_Rhys_factor": {"HSE06": 33.0, "DD-r²SCAN": 33.0, "HISS": 34.0, "r²SCAN": 32.0}}], "electron_capture": {"reaction": "C_O–Zr_Hf(+1) + e⁻ → C_O–Zr_Hf(0)", "centre": "attractive", "energy_released_eV": {"HSE06": 2.89, "DD-r²SCAN": 3.24, "HISS": 3.11, "r²SCAN": 2.51}, "Marcus's_barrier_eV": {"HSE06": 0.6, "DD-r²SCAN": 0.81, "HISS": 0.66, "r²SCAN": 0.41}, "emitted_light_eV": {"HSE06": 1.7, "DD-r²SCAN": 2.01, "HISS": 1.85, "r²SCAN": 1.37}, "its_width_at_0_K_eV": {"HSE06": 0.53, "DD-r²SCAN": 0.53, "HISS": 0.55, "r²SCAN": 0.51}, "absorbed_light_that_frees_the_carrier_eV": {"HSE06": 4.09, "DD-r²SCAN": 4.48, "HISS": 4.39, "r²SCAN": 3.64}, "doubts_on_the_cross_section": "With the coupling at C_O–Zr_Hf(+1) instead, HSE06 gives 7e-21 cm². An attractive centre often captures much faster through its hydrogen-like states.", "direct_multiphonon_cross_section_at_300_K_cm²": {"HSE06": 7.7e-20, "DD-r²SCAN": 5.4e-22, "HISS": 1.5e-20, "r²SCAN": 6.3e-18}, "its_range_among_the_hybrids_in_decades": 2.2, "in_HSE06": {"coupling_eV_per_u½Å": 0.036, "coupling_taken_at": "C_O–Zr_Hf(0)", "Sommerfeld_factor_at_300_K": 10.0, "coefficient_at_300_K_cm³_per_s": 7.2e-13, "cross_section_cm²": {"150 K": 1e-20, "450 K": 7e-19}, "its_activation_energy_near_300_K_eV": 0.12}}, "hole_capture": {"reaction": "C_O–Zr_Hf(0) + h⁺ → C_O–Zr_Hf(+1)", "centre": "neutral", "energy_released_eV": {"HSE06": 2.83, "DD-r²SCAN": 3.34, "HISS": 3.47, "r²SCAN": 2.08}, "Marcus's_barrier_eV": {"HSE06": 0.56, "DD-r²SCAN": 0.9, "HISS": 0.95, "r²SCAN": 0.2}, "emitted_light_eV": {"HSE06": 1.63, "DD-r²SCAN": 2.1, "HISS": 2.19, "r²SCAN": 0.94}, "its_width_at_0_K_eV": {"HSE06": 0.53, "DD-r²SCAN": 0.54, "HISS": 0.55, "r²SCAN": 0.51}, "absorbed_light_that_frees_the_carrier_eV": {"HSE06": 4.02, "DD-r²SCAN": 4.57, "HISS": 4.73, "r²SCAN": 3.21}, "direct_multiphonon_cross_section_at_300_K_cm²": {"HSE06": 3.9e-23, "DD-r²SCAN": "under 1e-24", "HISS": "under 1e-24", "r²SCAN": 1.7e-19}, "in_HSE06": {"coupling_eV_per_u½Å": 0.001, "coupling_taken_at": "C_O–Zr_Hf(+1)", "Sommerfeld_factor_at_300_K": 1.0, "coefficient_at_300_K_cm³_per_s": 2.6e-16, "cross_section_cm²": {"150 K": 3.8e-24, "450 K": 3.8e-22}, "its_activation_energy_near_300_K_eV": 0.13}}, "agreement_between_methods": {"the_level_lies": {"in the gap's lower half": "HSE06 and r²SCAN", "in the gap's upper half": "DD-r²SCAN and HISS"}, "the_lower_barrier_on_the_curves_is": {"the hole's": "HSE06 and r²SCAN", "neither, within 0.05 eV or both too high": "DD-r²SCAN", "the electron's": "HISS"}, "the_electron's_capture_is": {"inverted": "HSE06, DD-r²SCAN, HISS and r²SCAN"}, "the_hole's_capture_is": {"inverted": "HSE06, DD-r²SCAN, HISS and r²SCAN"}, "range_of_λ_among_the_hybrids_as_percent_of_its_mean": 6}, "atoms_in_HSE06": {"orbital_that_takes_the_carrier": "By Löwdin's projections at x = 0.5 and one k-point, which can make like atoms differ, it has 48% on C1 (mostly p), 15% on O1 (mostly p), 8% on Hf3 (mostly d) and 7% on Hf2 (mostly d), and 1% on the half of the atoms that is furthest from the defect.", "bonds_and_near_distances_that_change_most_Å_from_+1_to_0": ["Hf3–O1 3.101 → 2.844", "Hf3–C1 2.443 → 2.276", "Hf2–C1 2.443 → 2.279", "C1–O1 1.414 → 1.555", "Hf3–O9 2.020 → 2.116", "Hf2–O10 2.116 → 2.194"], "columns": "atom | place at x = 0, in Å from the defect's middle | move to x = 1, in Å | moments at x = 0 and 1, in μB | Bader charges likewise", "nearest_atoms": ["C1 | 0.58 0.59 -0.69 | 0.15 0.00 0.03 | 0.47 0.00 | -0.63 -1.14", "Zr1 | -0.58 -0.59 0.69 | 0.07 0.06 -0.06 | 0.03 0.00 | 2.59 2.57", "O1 | -0.67 0.27 -1.27 | 0.10 -0.14 -0.11 | 0.19 0.00 | -1.21 -1.18", "O2 | -1.72 0.99 1.22 | 0.00 0.01 -0.01 | 0.01 0.00 | -1.35 -1.35", "O3 | 0.20 -2.02 1.93 | 0.00 0.02 -0.01 | 0.00 0.00 | -1.40 -1.40", "O4 | -2.27 -1.57 0.07 | 0.02 0.02 0.01 | 0.00 0.00 | -1.36 -1.37", "Hf1 | 0.04 1.90 -2.38 | -0.01 -0.02 0.08 | 0.02 0.00 | 2.68 2.67", "O5 | 0.63 0.56 2.15 | 0.01 0.01 0.01 | 0.01 0.00 | -1.40 -1.40", "O6 | 0.59 -2.08 -0.73 | 0.01 -0.07 0.01 | 0.02 0.00 | -1.39 -1.39", "Hf2 | 1.68 2.13 0.86 | -0.04 -0.04 -0.06 | 0.06 0.00 | 2.74 2.70", "Hf3 | 2.14 -0.93 -1.78 | -0.08 0.04 0.03 | 0.10 0.00 | 2.73 2.71", "O7 | 0.61 3.24 -0.81 | -0.01 0.06 -0.02 | 0.03 0.00 | -1.40 -1.41", "O8 | 1.54 0.59 -3.24 | 0.01 0.01 -0.02 | 0.01 0.00 | -1.41 -1.41", "O9 | 3.33 -2.41 -2.48 | -0.01 -0.02 0.01 | 0.02 0.00 | -1.35 -1.36", "O10 | 2.45 2.79 2.72 | -0.01 -0.01 0.01 | 0.00 0.00 | -1.35 -1.36"]}, "curves_in_HSE06": {"columns": "x | Q in u½Å | the cell's energy in eV above its own minimum, of C_O–Zr_Hf(+1) | of C_O–Zr_Hf(0). Brackets mark a point that the curve leaves out, as one charge's electrons are changing their state there or before it, and a dash one that wasn't obtained.", "points": ["-1.64 | -4.67 | 2.590 | (5.768)", "-1.20 | -3.42 | 1.397 | 4.187", "-0.79 | -2.25 | 0.602 | 2.826", "-0.39 | -1.10 | 0.143 | 1.717", "0.00 | 0.00 | 0.000 | 0.902", "0.25 | 0.71 | 0.059 | 0.510", "0.50 | 1.42 | 0.234 | 0.227", "0.75 | 2.13 | 0.523 | 0.057", "1.00 | 2.84 | 0.921 | 0.000", "1.39 | 3.96 | 1.757 | 0.142", "1.80 | 5.13 | 2.893 | 0.604", "2.22 | 6.31 | (4.187) | 1.406", "2.65 | 7.53 | – | 2.609"]}, "host_crystal": {"primitive_cell_Å": ["5.1136 0.0000 -0.0068", "0.0000 5.1816 0.0000", "-0.8647 0.0000 5.2237"], "supercell_matrix": [[-1, 2, -1], [1, 2, 1], [2, -1, -1]], "nearest_image_Å": 12.4, "means_over_directions_in_r²SCAN": {"optical_permittivity": 4.55, "static_permittivity": 17.6, "mean_longitudinal_optical_phonon_meV": 83}, "masses_of_one_band_and_valley_in_HSE06": {"electron": {"density_of_states": 1.6, "harmonic_mean": 1.3}, "hole": {"density_of_states": 3.1, "harmonic_mean": 2.7}}}, "notes_on_the_results": {"notes_with_values_in_HSE06_unless_they_name_another_method": ["This C_O–Zr_Hf(+1) lies 0.29 eV above the lowest that was found at that charge, which lies on site 2 of O's 2 kinds (3 Hf at a mean 2.08 Å in the crystal). The level between the two charges' lowest states, which needs a change of site, is at 3.12 eV from the valence band's edge.", "C_O–Zr_Hf(0) is never the lowest charge (a negative U), by at least 0.13 eV: +1 and -2 are equal at 2.99 eV from the valence band's edge, though their lowest states and its own aren't all on one kind of site.", "In r²SCAN the search's lowest C_O–Zr_Hf(0) had a net spin of 2 μB, but that method's values here are at HSE06's spin."]}, "run_times": ["HSE06 relaxation and search for lower electronic states in our DFT code, 4 runs (144 atoms): 35 to 42 s each on one H100.", "HSE06 in our DFT code: both charges' relaxations, the points of both curves, and the searches for lower electronic states (144 atoms): 240 s on one H100.", "HSE06 relaxation of the perfect supercell, and band edges in the primitive cell, in our DFT code (144 atoms): 19 s on one H200.", "HSE06 electron–phonon couplings with the band edges in our DFT code (144 atoms): 177 s on one H100.", "DD-r²SCAN in our DFT code: both charges' relaxations, the points of both curves, and the searches for lower electronic states (144 atoms): 393 s on one H100.", "DD-r²SCAN relaxation of the perfect supercell, and band edges in the primitive cell, in our DFT code (144 atoms): 17 s on one H200.", "HISS in our DFT code: both charges' relaxations, the points of both curves, and the searches for lower electronic states (144 atoms): 391 s on one H100.", "HISS relaxation of the perfect supercell, and band edges in the primitive cell, in our DFT code (144 atoms): 49 s on one H200.", "r²SCAN in our DFT code: both charges' relaxations, the points of both curves, and the searches for lower electronic states (144 atoms): 1,501 s on 32 vCPUs (Intel Xeon 6975P-C).", "r²SCAN relaxation of the perfect supercell, and band edges in the primitive cell, in our DFT code (144 atoms): 20 s on 32 vCPUs (AMD EPYC)."]}